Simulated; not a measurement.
{"step": "CH3CH(CH2)CH3* → CH3C(CH2)CH3* + H*", "abbreviations": {"CH3CH(CH2)CH3": "isobutyl, C4H9"}, "face": "θ-CuAl₂(101)", "about": "Part of a network of reactions for the thermal atomic layer deposition of CuAl2 on itself. The slab was cut from the crystal at rev-vdW-DF2's lattice (a = 6.044, c = 4.870 Å), and is 6.3 Å thick, with its lowest 42% of atoms held and Al and Cu outermost. In rev-vdW-DF2 its surface energy is 20% above that of the lowest face that was tried, (001), at chemical potentials midway between those of the film's equilibria with its two neighbouring solids. In rev-vdW-DF2's tests of this slab with Cl, CO and an adatom, a finer k-mesh than the energies' moved an energy of adsorption by up to 0.03 eV (2.5%), a wider cell (where the site was the same) by 0.01 eV (1.1%), and more held layers by 0.11 eV (10.4%), where the percentages are of those energies' mean size. By rev-vdW-DF2's static energies this ending would take up more Al even at the film's Al-poor limit, so a lone fragment here binds to a face that would probably be partly covered. The film is taken to be this form of the crystal, though it may grow in another, or be amorphous.", "method": "Plane-wave PAW DFT in our DFT code. rev-vdW-DF2 made the structures and vibrations, from starts that learned potentials proposed, and r²SCAN+rVV10, optB88-vdW and RPBE are single points on those structures. optB88-vdW is close kin to rev-vdW-DF2, so their agreement shows little, and RPBE has no dispersion, so it binds large fragments too weakly. A star marks what is adsorbed. Each fragment is alone in its cell on a clean face, where a film that grows is crowded and rough. Energies are electronic, with no zero-point energy unless they say so. The slab is Al48Cu24, with its lowest 30 atoms held, in a cell of 1.41 nm² by 25 Å, with a dipole correction. Its k-mesh is 2×2 shifted for structures and 3×3 shifted for energies, which are extrapolated from a Gaussian smearing of 0.2 eV. Each energy had a search for lower electronic states. rev-vdW-DF2's also tested for a magnet, and the other methods have spin only where it found one. Wavenumbers are with the slab held still, so by the reduced mass the stretch of a bond to one of its atoms is too low, by up to about half where that atom is much the lighter. Reactants and products are each at their lowest found, and apart, from runs that aren't among those timed here. Atoms count as bonded within 1.22 times the sum of their covalent radii plus 0.1 Å, and hollows of different stacking aren't told apart.", "search": "The learned potential PET-MAD began 18 scans and 40 guesses with the bonds half made, and refined the lowest, which it also tried at 24 other places. Another learned potential climbed from 32 copies of the lowest tops. DFT tried 3 of the lowest paths, and a lower one may exist. Moves between sites and conformers are taken to be faster than the step. One calculator jumped between all these structures, which is the likely cause of any warning on its trajectory's energy.", "known_errors": ["Against 15 barriers of small molecules on Ru, Rh, Ir and NiAl, derived from measurements (three are those of functionals that match molecular beams, one of them RPBE), the mean absolute error was 0.41 eV (46% of the mean size) in rev-vdW-DF2, 0.50 (55%) in r²SCAN+rVV10, 0.35 (39%) in optB88-vdW and 0.16 (18%) in RPBE. On average rev-vdW-DF2 put the 7 from the gas 0.56 eV (77%) too low, the 5 splittings on the surface 0.29 eV (31%) too low and the 3 recombinations 0.28 eV (22%) too high. In rev-vdW-DF2, 29 differences between them of over 0.2 eV (0.87 on average) were 58% off, and 86% had the right sign. So rev-vdW-DF2 missed our pass mark (0.2 eV and 25%, with differences under 50% off and 85% right in sign). RPBE met it. Trends between faces are barely tested. No measured case had a halogen, a precursor or a large ligand, or was on Mo or a silicide.", "A random 162 steps were searched again on PET-MAD alone, about three times as hard and from another seed. In rev-vdW-DF2 its top was over 0.1 eV lower (about 14% of a typical barrier) in 24, and that much higher in 11. Only 10 of the lower ones were converged saddles that lead to the products, and those were at most 0.5 eV lower.", "As a test of the program alone, VASP made r²SCAN+rVV10 single points on the same structures for 1099 steps of smaller fragments without spin. Its barriers differed from our DFT code's by a mean 0.004 eV (0.6% of their mean size), and by at most 0.03."], "outcome": "The top is a saddle that was converged on DFT's forces, with a negative curvature along its mode. DFT relaxations from its two sides gave the structures before and after it. Those could stop at 0.05 eV/Å, so either may be a shelf and no true minimum.", "top_above_the_reactants_eV": {"rev-vdW-DF2": 1.03, "r²SCAN+rVV10": 1.12, "optB88-vdW": 1.07, "RPBE": 1.19, "range": "0.16 eV, 15% of their mean size (0.09 eV without RPBE)"}, "reaction_energy_eV": {"rev-vdW-DF2": 0.55, "r²SCAN+rVV10": 0.52, "optB88-vdW": 0.56, "RPBE": 0.58, "range": "0.06 eV, 11% of their mean size (0.04 eV without RPBE)", "signs": "agree"}, "rates": {"about": "By transition-state theory, at kT/h over the highest in free energy of the top and the two sides, with no tunnelling, diffusion or count of equivalent paths. Where two fragments meet, a constant is per site, and is to be multiplied by both coverages. The adsorbate's atoms vibrate harmonically on a rigid slab, with imaginary modes and those under 50 cm⁻¹ raised to that, which understates the entropy of what is loosely bound.", "°C": [200, 300, 400], "forward": {"rev-vdW-DF2_zero_point_change_to_the_top_eV": -0.16, "rev-vdW-DF2_prefactor_over_the_top_at_300_°C_per_s": "2.7e+12", "log10_rate_constant_per_s": {"rev-vdW-DF2": [3.1, 4.8, 6.0], "r²SCAN+rVV10": [2.2, 4.0, 5.3], "optB88-vdW": [2.7, 4.4, 5.7], "RPBE": [1.5, 3.4, 4.8], "range": [1.6, 1.4, 1.2], "range_without_RPBE": [0.9, 0.8, 0.7]}}, "backward": {"rev-vdW-DF2_zero_point_change_to_the_top_eV": -0.02, "rev-vdW-DF2_prefactor_over_the_top_at_300_°C_per_s": "3.7e+11", "log10_rate_constant_per_s": {"rev-vdW-DF2": [6.7, 7.5, 8.1], "r²SCAN+rVV10": [5.4, 6.5, 7.2], "optB88-vdW": [6.3, 7.2, 7.9], "RPBE": [5.3, 6.4, 7.1], "range": [1.4, 1.1, 1.0], "range_without_RPBE": [1.3, 1.0, 0.9]}}}, "in_rev-vdW-DF2": {"apart": {"CH3CH(CH2)CH3*": "C to 1 Al", "CH3C(CH2)CH3*": "C to 1 Al", "H*": "H to 1 Al and 1 Cu"}, "along_the_path": {"before": {"eV_against_the_top_on_the_structures_mesh": -1.04, "parting_C4–H5_Å": 1.11, "bonded": "C to 1 Al"}, "top": {"eV_against_the_top_on_the_structures_mesh": 0.0, "parting_C4–H5_Å": 1.7, "bonded": "C to 1 Al; H to 1 Al and 1 Cu"}, "after": {"eV_against_the_top_on_the_structures_mesh": -0.47, "parting_C4–H5_Å": 2.73, "bonded": "H to 1 Al and 1 Cu"}}, "at_the_top": {"bonds_to_the_slab_Å": {"C1–Al(s)": [2.1], "H5–Cu(s)": [1.69], "H5–Al(s)": [1.95]}, "own_bonds_Å": {"C1–C4": 1.44, "C4–C6": 1.5, "C4–C10": 1.5}, "bader_charge_e": -0.73, "bader_charges_e": {"C1": -0.51, "C4": -0.02, "C6": 0.03, "C10": 0.03}, "work_function_eV": {"clean": 4.6, "with_it": 4.06}, "d_band_centre_of_the_bonded_atoms_when_clean_eV": -3.3, "largest_move_of_a_slab_atom_Å": 0.52, "wavenumbers_cm-1": "583i 45 71 86 153 170 225 252 371 378 423 548 680 779 823 902 955 966 998 1007 1061 1168 1266 1312 1345 1357 1408 1410 1417 1440 1447 2907 2913 2976 2978 2986 3015 3018 3069", "structure_Å": "C1 0.00 0.00 2.05; H2 -0.80 0.68 2.37; H3 1.00 0.45 2.03; C4 -0.10 -1.36 2.50; H5 -0.28 -2.24 1.06; C6 -1.38 -1.83 3.12; H7 -1.40 -1.50 4.18; H8 -1.48 -2.92 3.10; H9 -2.26 -1.38 2.63; C10 1.15 -2.07 2.94; H11 1.05 -3.16 2.91; H12 2.03 -1.77 2.34; H13 1.36 -1.76 3.98; Al(s) -0.57 -0.57 0.11; Cu(s) 0.38 -2.99 -0.30"}}, "run_times": ["a search for a fragment's poses with the learned potential PET-MAD (85 atoms): 759 s on 16 vCPUs (Intel Xeon).", "a search for a step's saddles with the learned potential PET-MAD (85 atoms): 613 s on 16 vCPUs (AMD EPYC).", "rev-vdW-DF2 search for a saddle and its ends in our DFT code, with the learned potential PET-MAD choosing the steps, 2 runs (85 atoms): 443 to 703 s each on 16 vCPUs (AMD EPYC).", "rev-vdW-DF2 relaxation of a slab in our DFT code (72 atoms): 53 s on 16 vCPUs (Intel Xeon).", "rev-vdW-DF2 single point on a slab in our DFT code, with a search for lower electronic states, 3 runs (72 to 85 atoms): 18 to 295 s each on 16 vCPUs (AMD EPYC, Intel Xeon).", "r²SCAN+rVV10 single point on a slab in our DFT code, with a search for lower electronic states, 2 runs (72 to 85 atoms): 127 to 322 s each on 16 vCPUs (AMD EPYC, Intel Xeon).", "optB88-vdW single point on a slab in our DFT code, with a search for lower electronic states, 2 runs (72 to 85 atoms): 32 to 229 s each on 16 vCPUs (Intel Xeon).", "RPBE single point on a slab in our DFT code, with a search for lower electronic states, 2 runs (72 to 85 atoms): 27 to 39 s each on 16 vCPUs (AMD EPYC).", "searches for saddles and their ends with a learned potential, and not DFT (85 atoms): 17 s on one shared H100.", "rev-vdW-DF2 force constants of an adsorbate by finite differences in our DFT code, 3 runs (85 atoms): 484 to 987 s each on 16 vCPUs (Intel Xeon)."]}